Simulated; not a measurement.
{"series": "Capture at the (+2/+1) level of Nb on a cation's site, in several hosts", "what_changes": "the host", "about": "These values are gathered from the members' own records, and the series may have further members that aren't given here. A pair of members is compared in the methods that have both. The methods disagree on it if two put it in opposite orders, each by more than any stated margin, and it's otherwise too close to tell if one is within that margin. Signs are counted likewise. A percentage is null where the mean size is within the margin. Agreement between methods doesn't show that they're right.", "quantities": [{"quantity": "the level above the valence band, in eV", "methods_and_checks": ["DFT, in supercells of 120 to 224 sites, with the screened hybrid HSE06, r²SCAN with 1/ε∞ of exact exchange (DD-r²SCAN), the middle-range hybrid HISS and plain r²SCAN. Each has its own band edges and its own curves, along the line between the two charges' minima. A small v is a vacancy. HSE06's levels passed their lab check, missing 55 measured ones, mostly in Si, Ge and GaN, by 0.13 eV on average (10% of the gap), while HISS's and r²SCAN's failed it. HSE06's differences within a host missed by 0.14 eV, nearly their own mean size, its only three in oxides were about 0.4 eV too shallow, and no gate oxide or silicon nitride was checked."], "members": [{"member": "Nb_In in zinc-blende InP", "HSE06": 0.25, "DD-r²SCAN": 0.29, "HISS": 0.2, "r²SCAN": 0.16}, {"member": "Nb_Cd in zinc-blende CdTe", "note": "It's outside the gap in HISS and r²SCAN.", "HSE06": 0.11, "DD-r²SCAN": 0.16, "HISS": 0.0, "r²SCAN": -0.01}, {"member": "Nb_Ga in wurtzite GaN", "HSE06": 2.36, "DD-r²SCAN": 2.54, "HISS": 2.56, "r²SCAN": 1.91}, {"member": "Nb_Ga in β-Ga₂O₃", "note": "It lies on site 2 of Ga's 2 kinds (6 O at a mean 2.00 Å in the crystal).", "HSE06": 3.06, "DD-r²SCAN": 3.61, "HISS": 3.48, "r²SCAN": 2.34}, {"member": "Nb_Mg in rock-salt MgO", "note": "Its own record has further notes.", "HSE06": 3.64, "DD-r²SCAN": 4.56, "HISS": 4.15, "r²SCAN": 2.88}, {"member": "Nb_Al in α-Al₂O₃", "HSE06": 3.57, "DD-r²SCAN": 4.41, "HISS": 3.97, "r²SCAN": 2.93}], "agreement": {"margin": 0.03, "all methods": {"on_each_member's_sign": {"agree": 5, "disagree": 0, "too_close_to_tell": 1}, "on_each_pair's_order": {"agree": 14, "disagree": 1}}, "DD-r²SCAN against HSE06": {"on_each_member's_sign": {"agree": 6, "disagree": 0}, "on_each_pair's_order": {"agree": 15, "disagree": 0}, "mean_difference": 0.43, "mean_absolute_difference_as_percent_of_the_mean_size": 19.9, "mean_absolute_difference_in_changes_between_members_as_percent_of_their_mean_size": 25.2}, "HISS against HSE06": {"on_each_member's_sign": {"agree": 5, "disagree": 0, "too_close_to_tell": 1}, "on_each_pair's_order": {"agree": 15, "disagree": 0}, "mean_difference": 0.228, "mean_absolute_difference_as_percent_of_the_mean_size": 13.0, "mean_absolute_difference_in_changes_between_members_as_percent_of_their_mean_size": 16.6}, "r²SCAN against HSE06": {"on_each_member's_sign": {"agree": 5, "disagree": 0, "too_close_to_tell": 1}, "on_each_pair's_order": {"agree": 14, "disagree": 1}, "mean_difference": -0.463, "mean_absolute_difference_as_percent_of_the_mean_size": 21.4, "mean_absolute_difference_in_changes_between_members_as_percent_of_their_mean_size": 18.9}}}, {"quantity": "the mean of the two charges' relaxation energies, in eV", "methods_and_checks": ["DFT, in supercells of 120 to 224 sites, with the screened hybrid HSE06, r²SCAN with 1/ε∞ of exact exchange (DD-r²SCAN), the middle-range hybrid HISS and plain r²SCAN. Each has its own band edges and its own curves, along the line between the two charges' minima. A small v is a vacancy. These missed their lab check: 20 in HSE06, mostly in GaN, were too large by 0.17 eV on average (53% of their mean), as an offset and not a factor, though changes within a host were good to 28%."], "members": [{"member": "Nb_In in zinc-blende InP", "HSE06": 0.17, "DD-r²SCAN": 0.16, "HISS": 0.21}, {"member": "Nb_Cd in zinc-blende CdTe", "HSE06": 0.27, "DD-r²SCAN": 0.27, "HISS": 0.31}, {"member": "Nb_Ga in wurtzite GaN", "HSE06": 0.66, "DD-r²SCAN": 0.68, "HISS": 0.74, "r²SCAN": 0.59}, {"member": "Nb_Ga in β-Ga₂O₃", "note": "It lies on site 2 of Ga's 2 kinds (6 O at a mean 2.00 Å in the crystal). r²SCAN's rests on an extended curve.", "HSE06": 1.07, "HISS": 1.18, "r²SCAN": 0.96}, {"member": "Nb_Mg in rock-salt MgO", "note": "Its own record has further notes.", "HSE06": 1.28, "DD-r²SCAN": 1.36, "HISS": 1.36, "r²SCAN": 1.22}, {"member": "Nb_Al in α-Al₂O₃", "HSE06": 1.23, "DD-r²SCAN": 1.3, "r²SCAN": 1.18}]}, {"quantity": "the classical barrier to capturing an electron, in eV, where the level is in the gap and the curves give one under 2.5", "methods_and_checks": ["DFT, in supercells of 120 to 224 sites, with the screened hybrid HSE06, r²SCAN with 1/ε∞ of exact exchange (DD-r²SCAN), the middle-range hybrid HISS and plain r²SCAN. Each has its own band edges and its own curves, along the line between the two charges' minima. A small v is a vacancy. These missed their lab check: half of 16 in HSE06 were 0.12 to 2.3 eV where the measured activation energy is under 0.09, so a high one doesn't show that the real capture is slow."], "members": [{"member": "Nb_In in zinc-blende InP", "note": "HSE06's, DD-r²SCAN's, HISS's and r²SCAN's rest on an extended curve."}, {"member": "Nb_Cd in zinc-blende CdTe"}, {"member": "Nb_Ga in wurtzite GaN", "note": "HSE06's, DD-r²SCAN's and HISS's rest on an extended curve.", "HSE06": 0.02, "DD-r²SCAN": 0.09, "r²SCAN": 0.01}, {"member": "Nb_Ga in β-Ga₂O₃", "note": "It lies on site 2 of Ga's 2 kinds (6 O at a mean 2.00 Å in the crystal). HSE06's and r²SCAN's rest on an extended curve.", "HSE06": 0.0, "r²SCAN": 0.02}, {"member": "Nb_Mg in rock-salt MgO", "note": "Its own record has further notes. HSE06's, DD-r²SCAN's, HISS's and r²SCAN's rest on an extended curve."}, {"member": "Nb_Al in α-Al₂O₃", "note": "HSE06's and r²SCAN's rest on an extended curve."}]}, {"quantity": "the classical barrier to capturing a hole, in eV, where the level is in the gap and the curves give one under 2.5", "methods_and_checks": ["DFT, in supercells of 120 to 224 sites, with the screened hybrid HSE06, r²SCAN with 1/ε∞ of exact exchange (DD-r²SCAN), the middle-range hybrid HISS and plain r²SCAN. Each has its own band edges and its own curves, along the line between the two charges' minima. A small v is a vacancy. These missed their lab check: half of 16 in HSE06 were 0.12 to 2.3 eV where the measured activation energy is under 0.09, so a high one doesn't show that the real capture is slow."], "members": [{"member": "Nb_In in zinc-blende InP", "HSE06": 0.01, "DD-r²SCAN": 0.03, "HISS": 0.0, "r²SCAN": 0.0}, {"member": "Nb_Cd in zinc-blende CdTe", "HSE06": 0.02, "DD-r²SCAN": 0.01}, {"member": "Nb_Ga in wurtzite GaN"}, {"member": "Nb_Ga in β-Ga₂O₃", "note": "It lies on site 2 of Ga's 2 kinds (6 O at a mean 2.00 Å in the crystal)."}, {"member": "Nb_Mg in rock-salt MgO", "note": "Its own record has further notes. HSE06's, DD-r²SCAN's, HISS's and r²SCAN's rest on an extended curve."}, {"member": "Nb_Al in α-Al₂O₃"}]}]}